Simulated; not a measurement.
{"material": "GdB₆ on InAs(110)", "family": "metallic compounds on III–V and II–VI semiconductors", "design": {"semiconductor": "InAs", "face": "(110)", "contact": "GdB6"}, "name": "GdB₆ on InAs(110)", "semiconductor": "InAs", "semiconductor_face": "(110)", "contact": "GdB6", "contact_structure": "relaxed from COD 1009053", "contact_space_group": "Pm-3m", "spin": "none, so any magnetic order is left out", "terminating_element": null, "segregated_element": null, "method": "Periodic cells of alternating semiconductor and contact, each with two interfaces and its own orientation of the contact, which takes the strain. The learned potential PET-MAD chose each cell's endings and arrangement. Our DFT code then relaxed all but the semiconductor's middle in r²SCAN (PAW, 480 eV). A barrier joins r²SCAN's Fermi level to the bulk's HSE06 band edges through the electrostatic potential in that middle, with spin–orbit coupling in the valence edge. It and the interface energy are means of the cell's two interfaces. The interface energy is against the bulk semiconductor and the strained contact, whose strain energy is the learned potential's, at the chemical potentials given, which are in the middle of any range that is left free, and against the pure element for any added atoms. That with no reservoir has each cell at the potentials that favour it least, of those that the two crystals allow. A relaxation has settled once its forces are under 0.12 eV/Å and the next step promises under 0.03 eV, or once they are under 0.35 eV/Å and two steps have gained under 0.03 eV.", "check_against_measurements": {"summary": "This method failed its comparison with measurements on such contacts. Against 47 published barriers of cleanly laid contacts on III–V crystals, nearly all pure metals and two on an antimony-covered face, it was 0.30 eV off (root mean square), and 0.19 eV too low on average. The difference between two contacts on one crystal was 0.22 eV off, which is worse than the 0.17 eV of predicting none, though the difference between two semiconductors under one metal did beat that. These compounds, the ordered alloys and interface energies are unchecked. So these values are this method's, and aren't known to be a real contact's.", "properties": {}}, "known_limit": "Where our DFT code holds a lanthanide's 4f shell in the core, it uses pslibrary's PAW files with an added f projector. That projector was set by agreement with VASP, so a repeat in VASP isn't wholly independent.", "notes": ["arsenic's chemical potential is against its layers as r²SCAN relaxed them, which lie much further apart than in grey arsenic", "the 4f electrons of Gd are held in the core, as for a trivalent atom", "every interface is clean and at 0 K; the search lets the outer 3 to 4 Å of each crystal mix, which for a reactive metal can take up most or all of the contact, as that may be only 11 Å thick", "the search is short and can miss the lowest arrangement, and the barriers have no image lowering or band bending", "the k-mesh is shifted to leave out the zone's centre, so states at a band's very edge aren't sampled; a negative barrier means that the Fermi level lies in the band, and its size is rough", "VASP supplied the band edges' small steps from the k-mesh to the true extrema, and the spin–orbit shift", "the learned potential was given Y in place of Gd"], "caution": "Some of these results are doubtful; see the notes after them.", "electron_barrier_eV": -0.54, "hole_barrier_eV": 0.79, "hse06_band_gap_eV": 0.25, "interface_energy_J_per_m2": 0.78, "interface_energy_with_no_reservoir_J_per_m2": 1.8, "values_are": "means over the cells", "cells_without_a_result": 0, "barrier_standard_error_eV": 0.1, "barrier_standard_error_is": "from the 0.14 eV by which such a contact's cells usually scatter", "chemical_potentials_against_the_elements_eV": {"In": -0.39, "As": -0.39, "Gd": -1.75, "B": -0.29}, "cells": [{"contact_face": "(100)", "contact_strains_percent": [5.5, -0.5], "area_angstrom2": 105.5, "formula": "As46B107Gd25In43", "electron_barrier_eV": -0.58, "hole_barrier_eV": 0.82, "interface_energy_J_per_m2": 0.8, "k_mesh": [4, 2, 1], "largest_force_eV_per_angstrom": 0.159, "relaxation_settled": false, "thickest_mixed_layer_angstrom": 1.0, "contact_atoms": 132, "contact_atoms_over_3.6_angstrom_from_the_semiconductors": 93, "structure_from_the_learned_potential": {"lattice_angstrom": [[0.0, 6.108, 0.0], [-17.276, 0.0, 0.0], [-2.144, 3.02, 37.576]], "species": ["B", "B", "B", "B", "B", "B", "B", "B", "B", "B", "B", "B", "B", "B", "B", "B", "B", "B", "B", "B", "B", "B", "B", "B", "B", "B", "B", "B", "B", "B", "B", "B", "B", "B", "B", "B", "Gd", "Gd", "Gd", "Gd", "Gd", "Gd", "As", "As", "As", "In", "Gd", "As", "In", "As", "As", "In", "In", "As", "In", "As", "In", "In", "In", "As", "As", "As", "In", "In", "As", "In", "As", "In", "As", "In", "As", "In", "As", "In", "As", "In", "As", "In", "As", "In", "As", "In", "As", "In", "As", "In", "As", "In", "As", "In", "As", "In", "As", "In", "As", "In", "As", "In", "As", "In", "As", "In", "As", "In", "As", "In", "As", "In", "As", "In", "As", "In", "As", "As", "As", "In", "In", "As", "In", "As", "In", "In", "In", "In", "As", "As", "As", "In", "In", "As", "As", "As", "Gd", "Gd", "Gd", "Gd", "Gd", "Gd", "B", "B", "B", "B", "B", "B", "B", "B", "B", "B", "B", "B", "B", "B", "B", "B", "B", "B", "B", "B", "B", "B", "B", "B", "B", "B", "B", "B", "B", "B", "B", "B", "B", "B", "B", "Gd", "Gd", "Gd", "Gd", "Gd", "Gd", "B", "B", "B", "B", "B", "B", "B", "B", "B", "B", "B", "B", "B", "B", "B", "B", "B", "B", "B", "B", "B", "B", "B", "B", "B", "B", "B", "B", "B", "B", "B", "B", "B", "B", "B", "B", "Gd", "Gd", "Gd", "Gd", "Gd", "Gd"], "cartesian_positions_angstrom": [[-4.925, 5.332, -15.984], [-2.061, 2.37, -15.942], [-7.785, 2.371, -15.966], [-13.555, 2.37, -15.923], [-10.636, 5.375, -15.93], [-16.406, 5.356, -15.909], [-4.045, 0.149, -14.822], [-5.802, 0.154, -14.818], [-6.89, 1.421, -14.813], [-2.934, 1.404, -14.792], [-12.638, 1.428, -14.772], [-1.165, 1.419, -14.782], [-0.037, 0.174, -14.745], [-8.652, 1.428, -14.762], [-14.414, 1.418, -14.726], [-11.518, 0.177, -14.729], [-12.65, 3.235, -14.701], [-15.549, 0.169, -14.696], [-1.19, 3.229, -14.7], [-9.767, 0.174, -14.712], [-6.879, 3.209, -14.716], [-5.799, 4.482, -14.72], [-4.067, 4.464, -14.709], [-8.635, 3.233, -14.702], [-2.961, 3.193, -14.678], [-0.058, 4.49, -14.673], [-11.522, 4.494, -14.676], [-9.759, 4.498, -14.66], [-14.41, 3.223, -14.635], [-15.552, 4.482, -14.622], [-2.053, 2.263, -13.482], [-7.733, 2.288, -13.494], [-13.474, 2.263, -13.452], [-4.937, 5.438, -13.475], [-16.472, 5.435, -13.394], [-10.653, 5.448, -13.354], [-16.474, 2.302, -13.176], [-10.626, 2.335, -13.144], [-2.19, 5.397, -13.121], [-13.481, 5.391, -13.016], [-7.752, 5.397, -12.997], [-4.934, 1.87, -12.967], [-2.054, 1.643, -11.541], [-13.164, 1.704, -11.529], [-7.64, 1.716, -11.542], [-16.752, 0.16, -11.108], [-10.826, 6.109, -10.569], [-4.316, 4.785, -10.021], [-15.235, 2.66, -9.905], [-13.094, 4.608, -9.877], [-8.545, 4.716, -9.848], [-10.796, 3.051, -9.881], [-6.393, 3.185, -9.582], [-17.219, 4.441, -9.398], [-2.307, 3.247, -9.383], [-10.823, 1.499, -7.689], [-4.331, 5.997, -7.627], [-13.001, 6.026, -7.613], [-8.604, 6.129, -7.568], [-15.058, 1.536, -7.542], [-6.438, 1.524, -7.555], [-2.187, 1.455, -7.5], [-17.217, 0.08, -7.421], [-10.797, 3.054, -5.399], [-12.957, 4.581, -5.399], [-6.478, 3.054, -5.399], [-8.638, 4.581, -5.399], [-2.16, 3.054, -5.399], [-4.319, 4.581, -5.399], [-15.116, 3.054, -5.399], [0.0, 4.581, -5.399], [-8.638, 0.0, -3.239], [-10.797, 1.527, -3.239], [-4.319, 0.0, -3.239], [-6.478, 1.527, -3.239], [0.0, 0.0, -3.239], [-2.16, 1.527, -3.239], [-12.957, 0.0, -3.239], [-15.116, 1.527, -3.239], [-6.478, 3.054, -1.08], [-8.638, 4.581, -1.08], [-2.16, 3.054, -1.08], [-4.319, 4.581, -1.08], [-15.116, 3.054, -1.08], [0.0, 4.581, -1.08], [-10.797, 3.054, -1.08], [-12.957, 4.581, -1.08], [-4.319, 0.0, 1.08], [-6.478, 1.527, 1.08], [0.0, 0.0, 1.08], [-2.16, 1.527, 1.08], [-12.957, 0.0, 1.08], [-15.116, 1.527, 1.08], [-8.638, 0.0, 1.08], [-10.797, 1.527, 1.08], [-2.16, 3.054, 3.239], [-4.319, 4.581, 3.239], [-15.116, 3.054, 3.239], [0.0, 4.581, 3.239], [-10.797, 3.054, 3.239], [-12.957, 4.581, 3.239], [-6.478, 3.054, 3.239], [-8.638, 4.581, 3.239], [0.0, 0.0, 5.399], [-2.16, 1.527, 5.399], [-12.957, 0.0, 5.399], [-15.116, 1.527, 5.399], [-8.638, 0.0, 5.399], [-10.797, 1.527, 5.399], [-4.319, 0.0, 5.399], [-6.478, 1.527, 5.399], [-6.482, 3.197, 7.385], [-8.751, 4.496, 7.487], [-12.967, 4.546, 7.508], [-4.237, 4.538, 7.526], [-15.113, 3.02, 7.599], [-10.905, 2.935, 7.612], [-17.262, 4.606, 7.643], [-2.087, 2.961, 7.678], [-6.506, 1.427, 9.334], [-8.803, 0.102, 9.415], [-4.142, 0.115, 9.499], [-0.02, 0.132, 9.734], [-12.972, 5.759, 9.816], [-14.944, 1.54, 9.852], [-10.952, 1.532, 9.957], [-2.16, 1.685, 10.176], [-13.012, 2.98, 11.037], [-6.97, 2.934, 11.305], [-9.328, 4.599, 11.47], [-4.599, 4.613, 11.567], [-16.174, 4.654, 11.586], [-9.98, 2.223, 13.032], [-15.739, 2.25, 13.073], [-4.097, 2.211, 13.156], [-12.875, 5.263, 13.163], [-1.264, 5.223, 13.208], [-7.02, 5.406, 13.226], [-12.864, 2.281, 13.375], [-9.821, 5.23, 13.405], [-7.024, 2.196, 13.482], [-15.763, 5.264, 13.5], [-4.238, 5.233, 13.508], [-11.943, 1.329, 14.621], [-10.818, 0.061, 14.604], [-13.706, 1.341, 14.666], [-2.174, 1.314, 14.697], [-0.403, 1.338, 14.711], [-14.823, 0.08, 14.696], [-10.808, 4.374, 14.656], [-2.18, 3.126, 14.684], [-11.938, 3.124, 14.661], [-3.29, 0.064, 14.72], [-13.701, 3.13, 14.707], [-9.072, 0.083, 14.702], [-0.42, 3.142, 14.725], [-7.956, 1.34, 14.734], [-14.822, 4.382, 14.756], [-7.929, 3.128, 14.731], [-16.579, 0.09, 14.766], [-3.301, 4.364, 14.765], [-6.158, 1.34, 14.776], [-5.041, 0.083, 14.778], [-9.041, 4.384, 14.748], [-6.183, 3.126, 14.769], [-5.069, 4.377, 14.813], [-16.595, 4.392, 14.833], [-1.31, 2.238, 15.92], [-12.798, 2.228, 15.896], [-9.977, 5.308, 15.892], [-15.654, 5.327, 15.971], [-4.158, 5.3, 15.971], [-7.08, 2.243, 15.95], [-12.844, 5.673, 16.836], [-9.917, 2.618, 16.803], [-1.263, 5.701, 16.775], [-15.829, 2.589, 16.767], [-7.008, 5.652, 16.862], [-4.014, 2.582, 16.803], [-12.81, 2.291, 17.54], [-9.966, 5.36, 17.525], [-1.298, 2.31, 17.565], [-15.663, 5.369, 17.589], [-7.064, 2.297, 17.56], [-4.144, 5.357, 17.584], [-13.684, 3.204, 18.782], [-10.817, 0.156, 18.755], [-2.157, 3.216, 18.816], [-16.558, 0.162, 18.788], [-7.936, 3.205, 18.772], [-5.05, 0.157, 18.777], [-11.935, 3.206, 18.768], [-9.064, 0.15, 18.743], [-0.407, 3.214, 18.798], [-14.802, 0.16, 18.809], [-6.179, 3.201, 18.775], [-3.291, 0.164, 18.801], [-13.698, 1.419, 18.788], [-10.835, 4.47, 18.769], [-2.179, 1.419, 18.806], [-16.574, 4.477, 18.803], [-7.957, 1.407, 18.762], [-5.062, 4.467, 18.797], [-11.913, 1.417, 18.774], [-9.047, 4.47, 18.762], [-0.39, 1.419, 18.789], [-14.787, 4.473, 18.818], [-6.163, 1.41, 18.766], [-3.271, 4.477, 18.824], [-12.79, 2.302, 20.009], [-9.941, 5.385, 19.98], [-1.269, 2.294, 20.029], [-15.695, 5.391, 20.027], [-7.066, 2.275, 19.98], [-4.19, 5.393, 20.016], [-12.783, 5.715, 20.798], [-9.929, 2.643, 20.784], [-1.271, 5.698, 20.792], [-15.641, 2.647, 20.801], [-7.056, 5.687, 20.822], [-4.167, 2.625, 20.758]]}, "structure_relaxed_in_r2scan": {"lattice_angstrom": [[0.0, 6.108, 0.0], [-17.276, 0.0, 0.0], [-2.163, 2.996, 37.707]], "species": ["B", "B", "B", "B", "B", "B", "B", "B", "B", "B", "B", "B", "B", "B", "B", "B", "B", "B", "B", "B", "B", "B", "B", "B", "B", "B", "B", "B", "B", "B", "B", "B", "B", "B", "B", "B", "Gd", "Gd", "Gd", "Gd", "Gd", "Gd", "As", "As", "As", "In", "Gd", "As", "In", "As", "As", "In", "In", "As", "In", "As", "In", "In", "In", "As", "As", "As", "In", "In", "As", "In", "As", "In", "As", "In", "As", "In", "As", "In", "As", "In", "As", "In", "As", "In", "As", "In", "As", "In", "As", "In", "As", "In", "As", "In", "As", "In", "As", "In", "As", "In", "As", "In", "As", "In", "As", "In", "As", "In", "As", "In", "As", "In", "As", "In", "As", "In", "As", "As", "As", "In", "In", "As", "In", "As", "In", "In", "In", "In", "As", "As", "As", "In", "In", "As", "As", "As", "Gd", "Gd", "Gd", "Gd", "Gd", "Gd", "B", "B", "B", "B", "B", "B", "B", "B", "B", "B", "B", "B", "B", "B", "B", "B", "B", "B", "B", "B", "B", "B", "B", "B", "B", "B", "B", "B", "B", "B", "B", "B", "B", "B", "B", "Gd", "Gd", "Gd", "Gd", "Gd", "Gd", "B", "B", "B", "B", "B", "B", "B", "B", "B", "B", "B", "B", "B", "B", "B", "B", "B", "B", "B", "B", "B", "B", "B", "B", "B", "B", "B", "B", "B", "B", "B", "B", "B", "B", "B", "B", "Gd", "Gd", "Gd", "Gd", "Gd", "Gd"], "cartesian_positions_angstrom": [[-4.969, 5.321, -16.037], [-2.088, 2.325, -15.985], [-7.854, 2.333, -16.006], [-13.602, 2.341, -16.013], [-10.694, 5.366, -15.98], [-16.502, 5.37, -15.99], [-4.081, 0.122, -14.821], [-5.856, 0.136, -14.83], [-6.952, 1.4, -14.839], [-2.971, 1.379, -14.808], [-12.704, 1.417, -14.82], [-1.202, 1.416, -14.787], [-0.093, 0.167, -14.751], [-8.717, 1.412, -14.778], [-14.479, 1.41, -14.814], [-11.593, 0.162, -14.764], [-12.698, 3.223, -14.784], [-15.596, 0.16, -14.768], [-1.228, 3.228, -14.74], [-9.826, 0.164, -14.733], [-6.938, 3.197, -14.76], [-5.858, 4.46, -14.78], [-4.12, 4.434, -14.763], [-8.712, 3.225, -14.746], [-3.016, 3.173, -14.73], [-0.118, 4.492, -14.728], [-11.592, 4.491, -14.729], [-9.813, 4.495, -14.708], [-14.481, 3.22, -14.746], [-15.599, 4.483, -14.735], [-2.101, 2.267, -13.511], [-7.798, 2.292, -13.523], [-13.576, 2.28, -13.538], [-4.996, 5.389, -13.501], [-16.484, 5.392, -13.447], [-10.715, 5.419, -13.388], [-16.473, 2.335, -13.129], [-10.699, 2.347, -13.105], [-2.368, 5.194, -12.946], [-13.571, 5.338, -13.045], [-7.775, 5.329, -12.974], [-4.994, 1.973, -13.044], [-2.122, 1.621, -11.583], [-13.31, 1.724, -11.622], [-7.732, 1.742, -11.568], [-16.675, 0.092, -11.165], [-10.875, 6.168, -10.572], [-4.314, 4.789, -10.056], [-15.22, 2.682, -9.873], [-13.075, 4.583, -9.832], [-8.566, 4.782, -9.781], [-10.723, 3.086, -9.86], [-6.442, 3.197, -9.676], [-17.278, 4.388, -9.46], [-2.36, 3.175, -9.45], [-10.812, 1.542, -7.629], [-4.333, 5.999, -7.66], [-12.968, 6.042, -7.616], [-8.593, 6.184, -7.542], [-15.077, 1.503, -7.529], [-6.415, 1.569, -7.579], [-2.189, 1.45, -7.493], [-17.235, 0.024, -7.488], [-10.797, 3.054, -5.399], [-12.957, 4.581, -5.399], [-6.478, 3.054, -5.399], [-8.638, 4.581, -5.399], [-2.16, 3.054, -5.399], [-4.319, 4.581, -5.399], [-15.116, 3.054, -5.399], [0.0, 4.581, -5.399], [-8.638, 0.0, -3.239], [-10.797, 1.527, -3.239], [-4.319, 0.0, -3.239], [-6.478, 1.527, -3.239], [0.0, 0.0, -3.239], [-2.16, 1.527, -3.239], [-12.957, 0.0, -3.239], [-15.116, 1.527, -3.239], [-6.478, 3.054, -1.08], [-8.638, 4.581, -1.08], [-2.16, 3.054, -1.08], [-4.319, 4.581, -1.08], [-15.116, 3.054, -1.08], [0.0, 4.581, -1.08], [-10.797, 3.054, -1.08], [-12.957, 4.581, -1.08], [-4.319, 0.0, 1.08], [-6.478, 1.527, 1.08], [0.0, 0.0, 1.08], [-2.16, 1.527, 1.08], [-12.957, 0.0, 1.08], [-15.116, 1.527, 1.08], [-8.638, 0.0, 1.08], [-10.797, 1.527, 1.08], [-2.16, 3.054, 3.239], [-4.319, 4.581, 3.239], [-15.116, 3.054, 3.239], [0.0, 4.581, 3.239], [-10.797, 3.054, 3.239], [-12.957, 4.581, 3.239], [-6.478, 3.054, 3.239], [-8.638, 4.581, 3.239], [0.0, 0.0, 5.399], [-2.16, 1.527, 5.399], [-12.957, 0.0, 5.399], [-15.116, 1.527, 5.399], [-8.638, 0.0, 5.399], [-10.797, 1.527, 5.399], [-4.319, 0.0, 5.399], [-6.478, 1.527, 5.399], [-6.491, 3.122, 7.482], [-8.718, 4.53, 7.522], [-12.971, 4.532, 7.474], [-4.248, 4.53, 7.528], [-15.113, 3.025, 7.607], [-10.875, 2.974, 7.595], [-17.26, 4.623, 7.619], [-2.081, 2.975, 7.686], [-6.47, 1.343, 9.429], [-8.782, 0.044, 9.582], [-4.079, 0.109, 9.534], [0.006, 0.15, 9.738], [-12.995, 5.74, 9.791], [-14.943, 1.558, 9.82], [-10.984, 1.532, 9.813], [-2.108, 1.751, 10.139], [-12.95, 2.914, 11.1], [-6.982, 3.058, 11.244], [-9.706, 4.663, 11.567], [-4.348, 4.628, 11.623], [-16.141, 4.691, 11.58], [-10.038, 2.177, 13.056], [-15.79, 2.187, 13.023], [-4.191, 2.143, 13.12], [-12.93, 5.339, 13.098], [-1.393, 5.182, 13.168], [-7.109, 5.322, 13.155], [-12.928, 2.238, 13.414], [-9.96, 5.291, 13.488], [-7.098, 2.229, 13.469], [-15.836, 5.274, 13.509], [-4.285, 5.264, 13.551], [-12.012, 1.35, 14.73], [-10.915, 0.084, 14.736], [-13.81, 1.349, 14.734], [-2.252, 1.307, 14.724], [-0.51, 1.321, 14.7], [-14.914, 0.088, 14.734], [-10.9, 4.388, 14.732], [-2.265, 3.11, 14.722], [-12.014, 3.133, 14.709], [-3.353, 0.048, 14.789], [-13.802, 3.134, 14.718], [-9.126, 0.097, 14.762], [-0.513, 3.119, 14.708], [-8.033, 1.365, 14.757], [-14.917, 4.372, 14.741], [-8.022, 3.137, 14.758], [-16.694, 0.062, 14.779], [-3.376, 4.365, 14.84], [-6.232, 1.358, 14.77], [-5.138, 0.092, 14.804], [-9.121, 4.397, 14.794], [-6.246, 3.129, 14.784], [-5.142, 4.37, 14.824], [-16.69, 4.382, 14.829], [-1.375, 2.216, 15.939], [-12.91, 2.255, 15.965], [-10.035, 5.296, 15.978], [-15.735, 5.288, 15.988], [-4.294, 5.29, 16.028], [-7.145, 2.25, 15.991], [-12.907, 5.326, 16.681], [-10.041, 2.291, 16.655], [-1.376, 5.338, 16.723], [-15.839, 2.274, 16.638], [-7.124, 5.319, 16.708], [-4.19, 2.267, 16.685], [-12.899, 2.274, 17.612], [-10.032, 5.315, 17.616], [-1.374, 2.257, 17.596], [-15.745, 5.318, 17.622], [-7.14, 2.263, 17.616], [-4.262, 5.317, 17.652], [-13.775, 3.159, 18.858], [-10.906, 0.106, 18.834], [-2.253, 3.161, 18.84], [-16.651, 0.107, 18.827], [-8.026, 3.153, 18.843], [-5.143, 0.104, 18.863], [-12.008, 3.158, 18.847], [-9.136, 0.104, 18.827], [-0.486, 3.158, 18.834], [-14.879, 0.11, 18.844], [-6.252, 3.152, 18.848], [-3.373, 0.11, 18.857], [-13.777, 1.376, 18.846], [-10.902, 4.422, 18.847], [-2.256, 1.37, 18.842], [-16.647, 4.424, 18.84], [-8.028, 1.367, 18.828], [-5.138, 4.418, 18.873], [-12.009, 1.372, 18.834], [-9.138, 4.421, 18.842], [-0.488, 1.369, 18.836], [-14.882, 4.426, 18.861], [-6.254, 1.363, 18.83], [-3.37, 4.424, 18.865], [-12.879, 2.257, 20.081], [-10.021, 5.336, 20.061], [-1.37, 2.263, 20.071], [-15.773, 5.34, 20.062], [-7.139, 2.238, 20.049], [-4.255, 5.335, 20.089], [-12.886, 5.348, 20.992], [-10.015, 2.27, 21.04], [-1.384, 5.355, 20.961], [-15.747, 2.267, 20.977], [-7.145, 5.353, 21.021], [-4.229, 2.278, 21.04]]}}, {"contact_face": "(100)", "contact_strains_percent": [5.5, -0.5], "area_angstrom2": 105.5, "formula": "As52B108Gd25In50", "electron_barrier_eV": -0.5, "hole_barrier_eV": 0.75, "interface_energy_J_per_m2": 0.77, "k_mesh": [4, 2, 1], "largest_force_eV_per_angstrom": 0.096, "relaxation_settled": true, "thickest_mixed_layer_angstrom": 0.8, "contact_atoms": 133, "contact_atoms_over_3.6_angstrom_from_the_semiconductors": 96, "structure_from_the_learned_potential": {"lattice_angstrom": [[8.638, 0.0, 0.0], [0.0, 12.216, 0.0], [-2.071, 4.969, 41.047]], "species": ["B", "B", "B", "B", "B", "B", "B", "B", "B", "B", "B", "B", "B", "B", "B", "B", "B", "B", "B", "B", "B", "B", "B", "B", "B", "B", "B", "B", "B", "B", "B", "B", "B", "B", "B", "B", "Gd", "Gd", "Gd", "Gd", "Gd", "Gd", "As", "In", "In", "In", "In", "Gd", "As", "As", "As", "As", "As", "As", "As", "As", "In", "In", "In", "In", "In", "In", "As", "As", "In", "As", "As", "In", "As", "As", "As", "As", "In", "In", "In", "In", "In", "As", "In", "As", "In", "As", "In", "As", "In", "As", "In", "As", "In", "As", "In", "As", "In", "As", "In", "As", "In", "As", "In", "As", "In", "As", "In", "As", "In", "As", "In", "As", "In", "As", "In", "As", "In", "As", "In", "As", "In", "As", "In", "As", "In", "As", "In", "As", "As", "In", "In", "As", "As", "As", "In", "In", "In", "In", "As", "As", "In", "As", "In", "As", "In", "In", "As", "As", "As", "Gd", "Gd", "Gd", "Gd", "Gd", "Gd", "B", "B", "B", "B", "B", "B", "B", "B", "B", "B", "B", "B", "B", "B", "B", "B", "B", "B", "B", "B", "B", "B", "B", "B", "B", "B", "B", "B", "B", "B", "B", "B", "B", "B", "B", "B", "Gd", "Gd", "Gd", "Gd", "Gd", "Gd", "B", "B", "B", "B", "B", "B", "B", "B", "B", "B", "B", "B", "B", "B", "B", "B", "B", "B", "B", "B", "B", "B", "B", "B", "B", "B", "B", "B", "B", "B", "B", "B", "B", "B", "B", "B", "Gd", "Gd", "Gd", "Gd", "Gd", "Gd"], "cartesian_positions_angstrom": [[6.454, 0.285, -19.569], [2.128, 0.297, -19.564], [2.114, 4.426, -19.563], [6.451, 4.469, -19.551], [2.147, 8.463, -19.422], [6.47, 8.467, -19.388], [6.463, 1.568, -18.446], [6.462, 3.191, -18.41], [5.181, 0.348, -18.383], [2.143, 3.171, -18.385], [7.772, 0.356, -18.389], [0.869, 0.336, -18.357], [3.447, 0.338, -18.377], [0.858, 4.385, -18.349], [5.179, 4.396, -18.353], [2.15, 1.538, -18.361], [3.442, 4.382, -18.371], [7.762, 4.388, -18.35], [2.157, 11.323, -18.29], [2.15, 5.603, -18.278], [6.48, 11.348, -18.26], [6.474, 5.616, -18.229], [2.175, 9.683, -18.192], [2.171, 7.244, -18.186], [3.471, 8.468, -18.186], [0.89, 8.471, -18.167], [6.495, 9.702, -18.164], [5.212, 8.478, -18.147], [7.79, 8.478, -18.168], [6.494, 7.258, -18.127], [6.479, 0.464, -17.107], [2.165, 4.322, -17.057], [6.474, 4.3, -17.051], [2.173, 0.345, -17.012], [2.189, 8.451, -16.879], [6.51, 8.496, -16.849], [0.014, 10.638, -16.734], [4.321, 10.638, -16.736], [0.04, 2.342, -16.764], [4.288, 2.342, -16.768], [4.276, 6.303, -16.674], [0.046, 6.31, -16.67], [6.489, 0.915, -15.111], [6.48, 3.683, -14.64], [2.162, 3.549, -14.632], [6.503, 8.941, -14.366], [2.184, 8.836, -14.35], [2.175, 0.219, -14.3], [4.292, 5.014, -14.117], [0.03, 5.014, -14.119], [0.075, 10.554, -13.916], [4.285, 10.559, -13.918], [6.489, 7.669, -12.01], [6.495, 1.727, -12.015], [2.17, 7.604, -11.978], [2.173, 1.606, -11.928], [4.343, 6.136, -11.756], [8.633, 6.136, -11.757], [8.537, 0.106, -11.67], [4.451, 0.11, -11.673], [2.169, 9.166, -9.804], [6.485, 9.164, -9.781], [8.641, 10.665, -9.669], [4.333, 10.668, -9.672], [6.486, 2.993, -9.719], [4.352, 4.563, -9.677], [8.622, 4.563, -9.678], [2.167, 3.082, -9.691], [2.164, 7.662, -7.605], [6.483, 7.648, -7.601], [2.163, 1.523, -7.567], [6.482, 1.518, -7.545], [4.318, 6.13, -7.533], [0.009, 6.13, -7.534], [8.64, 12.222, -7.524], [4.323, 12.221, -7.525], [2.16, 3.054, -5.399], [0.0, 10.689, -5.399], [2.16, 9.162, -5.399], [0.0, 4.581, -5.399], [6.478, 3.054, -5.399], [4.319, 10.689, -5.399], [6.478, 9.162, -5.399], [4.319, 4.581, -5.399], [4.319, 6.108, -3.239], [2.16, 1.527, -3.239], [4.319, 12.216, -3.239], [2.16, 7.635, -3.239], [0.0, 6.108, -3.239], [6.478, 1.527, -3.239], [0.0, 12.216, -3.239], [6.478, 7.635, -3.239], [6.478, 9.162, -1.08], [4.319, 4.581, -1.08], [6.478, 3.054, -1.08], [4.319, 10.689, -1.08], [2.16, 9.162, -1.08], [0.0, 4.581, -1.08], [2.16, 3.054, -1.08], [0.0, 10.689, -1.08], [0.0, 0.0, 1.08], [6.478, 7.635, 1.08], [0.0, 6.108, 1.08], [6.478, 1.527, 1.08], [4.319, 0.0, 1.08], [2.16, 7.635, 1.08], [4.319, 6.108, 1.08], [2.16, 1.527, 1.08], [2.16, 3.054, 3.239], [0.0, 10.689, 3.239], [2.16, 9.162, 3.239], [0.0, 4.581, 3.239], [6.478, 3.054, 3.239], [4.319, 10.689, 3.239], [6.478, 9.162, 3.239], [4.319, 4.581, 3.239], [4.319, 6.108, 5.399], [2.16, 1.527, 5.399], [4.319, 0.0, 5.399], [2.16, 7.635, 5.399], [0.0, 6.108, 5.399], [6.478, 1.527, 5.399], [0.0, 0.0, 5.399], [6.478, 7.635, 5.399], [4.271, 4.372, 7.362], [2.235, 9.218, 7.46], [6.461, 9.242, 7.511], [8.582, 4.602, 7.565], [0.041, 10.666, 7.597], [4.336, 10.827, 7.6], [2.052, 2.983, 7.606], [6.508, 2.945, 7.669], [3.935, 6.12, 9.187], [8.394, 6.376, 9.528], [6.0, 7.678, 9.623], [2.064, 7.844, 9.88], [4.347, 0.02, 9.93], [2.512, 2.014, 10.053], [0.927, 10.783, 10.1], [6.359, 1.818, 10.126], [4.293, 9.457, 10.93], [0.132, 1.308, 10.945], [4.585, 4.901, 11.459], [0.163, 4.647, 11.463], [7.757, 9.406, 11.466], [2.464, 3.217, 12.743], [6.267, 7.295, 12.786], [6.406, 3.184, 12.826], [2.124, 7.228, 12.912], [2.263, 11.524, 12.953], [6.32, 11.424, 12.986], [4.267, 9.328, 13.297], [4.274, 1.199, 13.348], [8.636, 1.218, 13.331], [8.499, 9.404, 13.346], [8.576, 5.25, 13.363], [4.24, 5.296, 13.382], [1.222, 9.369, 14.532], [8.57, 6.514, 14.55], [2.949, 9.363, 14.544], [8.567, 8.15, 14.56], [7.311, 1.215, 14.613], [4.252, 10.574, 14.587], [8.584, 2.439, 14.606], [8.6, 12.22, 14.606], [4.292, 2.428, 14.637], [5.573, 1.216, 14.645], [4.229, 8.135, 14.579], [5.545, 9.35, 14.608], [1.256, 1.24, 14.632], [7.272, 5.293, 14.603], [4.267, 12.216, 14.652], [2.993, 1.237, 14.669], [1.218, 5.273, 14.63], [8.573, 10.589, 14.614], [4.229, 6.508, 14.612], [5.542, 5.293, 14.639], [4.271, 4.066, 14.644], [8.557, 4.072, 14.636], [2.945, 5.262, 14.629], [7.279, 9.364, 14.663], [8.58, 1.224, 15.844], [4.214, 9.356, 15.799], [8.602, 9.352, 15.809], [8.551, 5.319, 15.818], [4.272, 1.22, 15.892], [4.237, 5.296, 15.838], [6.093, 3.256, 16.656], [6.09, 11.409, 16.659], [6.069, 7.333, 16.603], [1.755, 3.265, 16.632], [1.784, 11.421, 16.644], [1.772, 7.333, 16.6], [8.566, 5.311, 17.438], [8.58, 1.226, 17.485], [8.616, 9.369, 17.432], [4.249, 5.294, 17.452], [4.276, 1.229, 17.524], [4.24, 9.375, 17.429], [7.292, 5.302, 18.662], [7.306, 1.222, 18.736], [7.308, 9.378, 18.639], [2.976, 5.291, 18.671], [2.991, 1.228, 18.753], [2.985, 9.378, 18.673], [8.581, 6.523, 18.66], [8.584, 2.445, 18.711], [8.595, 10.597, 18.649], [4.258, 6.519, 18.668], [4.276, 2.442, 18.744], [4.27, 10.6, 18.655], [8.575, 4.076, 18.657], [8.595, 12.225, 18.71], [8.588, 8.153, 18.656], [4.266, 4.068, 18.669], [4.273, 12.225, 18.74], [4.263, 8.155, 18.666], [1.249, 5.296, 18.642], [1.262, 1.229, 18.711], [1.264, 9.374, 18.653], [5.569, 5.299, 18.645], [5.582, 1.223, 18.738], [5.578, 9.377, 18.627], [8.602, 5.294, 19.872], [8.616, 1.224, 19.969], [8.604, 9.386, 19.867], [4.292, 5.279, 19.872], [4.298, 1.221, 20.002], [4.303, 9.399, 19.875], [6.189, 3.296, 20.602], [6.167, 11.391, 20.652], [6.162, 7.362, 20.565], [1.831, 3.292, 20.607], [1.837, 11.379, 20.63], [1.82, 7.331, 20.588]]}, "structure_relaxed_in_r2scan": {"lattice_angstrom": [[8.638, 0.0, 0.0], [0.0, 12.216, 0.0], [-2.37, 5.01, 41.273]], "species": ["B", "B", "B", "B", "B", "B", "B", "B", "B", "B", "B", "B", "B", "B", "B", "B", "B", "B", "B", "B", "B", "B", "B", "B", "B", "B", "B", "B", "B", "B", "B", "B", "B", "B", "B", "B", "Gd", "Gd", "Gd", "Gd", "Gd", "Gd", "As", "In", "In", "In", "In", "Gd", "As", "As", "As", "As", "As", "As", "As", "As", "In", "In", "In", "In", "In", "In", "As", "As", "In", "As", "As", "In", "As", "As", "As", "As", "In", "In", "In", "In", "In", "As", "In", "As", "In", "As", "In", "As", "In", "As", "In", "As", "In", "As", "In", "As", "In", "As", "In", "As", "In", "As", "In", "As", "In", "As", "In", "As", "In", "As", "In", "As", "In", "As", "In", "As", "In", "As", "In", "As", "In", "As", "In", "As", "In", "As", "In", "As", "As", "In", "In", "As", "As", "As", "In", "In", "In", "In", "As", "As", "In", "As", "In", "As", "In", "In", "As", "As", "As", "Gd", "Gd", "Gd", "Gd", "Gd", "Gd", "B", "B", "B", "B", "B", "B", "B", "B", "B", "B", "B", "B", "B", "B", "B", "B", "B", "B", "B", "B", "B", "B", "B", "B", "B", "B", "B", "B", "B", "B", "B", "B", "B", "B", "B", "B", "Gd", "Gd", "Gd", "Gd", "Gd", "Gd", "B", "B", "B", "B", "B", "B", "B", "B", "B", "B", "B", "B", "B", "B", "B", "B", "B", "B", "B", "B", "B", "B", "B", "B", "B", "B", "B", "B", "B", "B", "B", "B", "B", "B", "B", "B", "Gd", "Gd", "Gd", "Gd", "Gd", "Gd"], "cartesian_positions_angstrom": [[6.479, 0.349, -19.685], [2.154, 0.367, -19.658], [2.145, 4.493, -19.651], [6.474, 4.533, -19.65], [2.154, 8.535, -19.516], [6.467, 8.527, -19.489], [6.477, 1.63, -18.532], [6.477, 3.25, -18.49], [5.185, 0.417, -18.484], [2.154, 3.241, -18.454], [7.767, 0.414, -18.484], [0.862, 0.398, -18.434], [3.453, 0.399, -18.452], [0.859, 4.458, -18.416], [5.182, 4.451, -18.424], [2.155, 1.61, -18.424], [3.447, 4.458, -18.424], [7.764, 4.452, -18.42], [2.157, 11.392, -18.36], [2.155, 5.681, -18.36], [6.477, 11.403, -18.373], [6.472, 5.686, -18.318], [2.155, 9.759, -18.276], [2.155, 7.311, -18.266], [3.451, 8.54, -18.262], [0.856, 8.537, -18.264], [6.476, 9.765, -18.248], [5.18, 8.545, -18.252], [7.762, 8.541, -18.258], [6.472, 7.315, -18.213], [6.469, 0.51, -17.2], [2.156, 4.406, -17.118], [6.468, 4.369, -17.126], [2.142, 0.41, -17.057], [2.149, 8.524, -16.948], [6.469, 8.568, -16.92], [-0.002, 10.726, -16.742], [4.337, 10.736, -16.743], [0.052, 2.398, -16.807], [4.263, 2.4, -16.822], [4.265, 6.34, -16.668], [0.05, 6.349, -16.67], [6.463, 0.867, -15.201], [6.465, 3.752, -14.752], [2.156, 3.619, -14.693], [6.47, 9.022, -14.441], [2.15, 8.866, -14.395], [2.149, 0.3, -14.354], [4.295, 5.055, -14.103], [0.005, 5.05, -14.113], [0.072, 10.55, -13.89], [4.227, 10.55, -13.891], [6.473, 7.717, -12.033], [6.472, 1.699, -12.067], [2.15, 7.618, -11.986], [2.154, 1.599, -11.906], [4.34, 6.164, -11.747], [8.602, 6.157, -11.753], [8.535, 0.098, -11.71], [4.41, 0.095, -11.713], [2.154, 9.181, -9.826], [6.474, 9.175, -9.794], [8.63, 10.681, -9.674], [4.318, 10.679, -9.675], [6.473, 2.954, -9.772], [4.353, 4.564, -9.674], [8.594, 4.563, -9.675], [2.155, 3.099, -9.714], [2.156, 7.665, -7.613], [6.476, 7.651, -7.601], [2.157, 1.54, -7.568], [6.475, 1.525, -7.545], [4.312, 6.128, -7.543], [0.001, 6.128, -7.544], [8.635, 12.228, -7.534], [4.315, 12.226, -7.536], [2.16, 3.054, -5.399], [0.0, 10.689, -5.399], [2.16, 9.162, -5.399], [0.0, 4.581, -5.399], [6.478, 3.054, -5.399], [4.319, 10.689, -5.399], [6.478, 9.162, -5.399], [4.319, 4.581, -5.399], [4.319, 6.108, -3.239], [2.16, 1.527, -3.239], [4.319, 12.216, -3.239], [2.16, 7.635, -3.239], [0.0, 6.108, -3.239], [6.478, 1.527, -3.239], [0.0, 12.216, -3.239], [6.478, 7.635, -3.239], [6.478, 9.162, -1.08], [4.319, 4.581, -1.08], [6.478, 3.054, -1.08], [4.319, 10.689, -1.08], [2.16, 9.162, -1.08], [0.0, 4.581, -1.08], [2.16, 3.054, -1.08], [0.0, 10.689, -1.08], [0.0, 0.0, 1.08], [6.478, 7.635, 1.08], [0.0, 6.108, 1.08], [6.478, 1.527, 1.08], [4.319, 0.0, 1.08], [2.16, 7.635, 1.08], [4.319, 6.108, 1.08], [2.16, 1.527, 1.08], [2.16, 3.054, 3.239], [0.0, 10.689, 3.239], [2.16, 9.162, 3.239], [0.0, 4.581, 3.239], [6.478, 3.054, 3.239], [4.319, 10.689, 3.239], [6.478, 9.162, 3.239], [4.319, 4.581, 3.239], [4.319, 6.108, 5.399], [2.16, 1.527, 5.399], [4.319, 0.0, 5.399], [2.16, 7.635, 5.399], [0.0, 6.108, 5.399], [6.478, 1.527, 5.399], [0.0, 0.0, 5.399], [6.478, 7.635, 5.399], [4.279, 4.349, 7.35], [2.208, 9.25, 7.447], [6.406, 9.256, 7.531], [8.607, 4.604, 7.568], [0.005, 10.684, 7.61], [4.304, 10.868, 7.615], [2.056, 2.955, 7.656], [6.521, 2.95, 7.682], [4.052, 6.085, 9.207], [8.292, 6.401, 9.507], [6.006, 7.74, 9.655], [2.113, 7.74, 9.692], [4.306, 0.069, 10.0], [2.414, 2.012, 10.106], [0.786, 10.896, 10.151], [6.292, 1.905, 10.166], [3.71, 9.658, 11.058], [0.015, 1.236, 11.065], [4.454, 4.919, 11.53], [0.058, 4.826, 11.547], [7.916, 9.216, 11.564], [2.322, 3.264, 12.778], [6.066, 7.342, 12.787], [6.327, 3.25, 12.872], [1.597, 7.457, 12.791], [2.025, 11.584, 13.027], [6.21, 11.44, 12.974], [4.028, 9.436, 13.354], [4.118, 1.292, 13.419], [8.471, 1.328, 13.437], [8.374, 9.499, 13.481], [8.378, 5.368, 13.448], [4.065, 5.382, 13.433], [1.037, 9.461, 14.706], [8.364, 6.616, 14.663], [2.763, 9.452, 14.673], [8.362, 8.248, 14.705], [7.158, 1.311, 14.702], [4.082, 10.667, 14.656], [8.439, 2.544, 14.708], [8.446, 12.322, 14.726], [4.136, 2.519, 14.705], [5.424, 1.302, 14.723], [4.042, 8.224, 14.626], [5.368, 9.436, 14.67], [1.097, 1.336, 14.73], [7.081, 5.381, 14.702], [4.131, 12.301, 14.721], [2.835, 1.324, 14.745], [1.024, 5.389, 14.709], [8.4, 10.696, 14.728], [4.052, 6.601, 14.646], [5.357, 5.382, 14.717], [4.091, 4.153, 14.706], [8.395, 4.173, 14.714], [2.757, 5.375, 14.668], [7.095, 9.464, 14.736], [8.43, 1.332, 15.961], [4.071, 9.431, 15.895], [8.403, 9.461, 15.942], [8.373, 5.408, 15.919], [4.128, 1.299, 15.987], [4.043, 5.402, 15.906], [6.098, 3.341, 16.655], [6.147, 11.54, 16.631], [6.055, 7.443, 16.629], [1.977, 3.36, 16.646], [2.165, 11.498, 16.662], [2.101, 7.487, 16.62], [8.378, 5.403, 17.547], [8.409, 1.325, 17.611], [8.414, 9.479, 17.566], [4.053, 5.395, 17.533], [4.106, 1.32, 17.629], [4.089, 9.472, 17.534], [7.094, 5.396, 18.764], [7.121, 1.326, 18.846], [7.119, 9.478, 18.773], [2.774, 5.395, 18.767], [2.802, 1.325, 18.853], [2.796, 9.477, 18.779], [8.384, 6.621, 18.777], [8.404, 2.546, 18.844], [8.403, 10.698, 18.794], [4.066, 6.618, 18.763], [4.081, 2.544, 18.851], [4.089, 10.697, 18.769], [8.388, 4.176, 18.779], [8.408, 12.325, 18.847], [8.396, 8.254, 18.787], [4.064, 4.171, 18.762], [4.094, 12.323, 18.863], [4.078, 8.252, 18.777], [1.036, 5.399, 18.753], [1.06, 1.323, 18.84], [1.053, 9.478, 18.778], [5.354, 5.395, 18.753], [5.383, 1.33, 18.866], [5.379, 9.47, 18.77], [8.392, 5.4, 19.994], [8.417, 1.325, 20.098], [8.407, 9.484, 20.003], [4.076, 5.38, 19.97], [4.094, 1.33, 20.117], [4.096, 9.494, 19.992], [6.479, 3.404, 20.917], [6.281, 11.531, 21.012], [6.422, 7.43, 20.909], [1.738, 3.399, 20.916], [1.985, 11.544, 21.023], [1.745, 7.427, 20.888]]}}], "notes_on_the_results": {"notes": ["the relaxation of cell 1 stopped before it had settled, so those values aren't a fully relaxed interface's", "at electron barriers under 0.11 eV the Fermi level is inside r²SCAN's own conduction band, whose electrons may hold the barrier up", "the search could add or remove atoms at the chemical potentials given, as if from a reservoir, and the interface energy includes what that gained; had the two crystals been their only source, with pure elements left over, the same cells would give 1.80 J/m², or less if those elements reacted in turn"]}, "run_times": ["structure search with the learned potential PET-MAD, 4 runs (128 to 235 atoms): 751 to 1,839 s each on 16 vCPUs (AMD EPYC, Intel Xeon).", "r²SCAN relaxation in our DFT code (221 atoms): 4,679 s on 16 vCPUs (AMD EPYC).", "r²SCAN single point in our DFT code, 2 runs (221 to 235 atoms): 325 to 551 s each on 60 vCPUs (AMD EPYC, Intel Xeon).", "r²SCAN relaxation in our DFT code (235 atoms): 1,812 s on 60 vCPUs (AMD EPYC)."]}